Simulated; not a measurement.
{"formula": "Ce2C2Cl", "space_group": "C2/c", "property": "magnetic ground state among collinear orders", "method": {"name": "r²SCAN", "program": "dft", "known_error": "On compounds of Ce, Yb and the actinides in our tests, it told rightly whether a magnet has a net moment or is an antiferromagnet in 29 of 41, and gave moments to 30 of 43 that have no magnetic order."}, "notes": ["The moments are spins alone, and a site's is that within a sphere whose radius is about 0.4 of its atom's shortest bond.", "r²SCAN leaves the 4f electron of trivalent Ce at the Fermi level, which can make an insulator a metal. A partly filled 4f shell has several states in r²SCAN, and a calculation can end in one that is up to 0.1 eV per atom above the lowest.", "r²SCAN can give a metal moments that are too large, or that the real one lacks, and can choose the wrong order.", "The moment on Ce is the spin alone, without the orbital moment, which opposes the spin and is usually larger."], "caution": "Some of these results are doubtful; see the notes after them.", "values": {"magnetic_order": "antiferromagnetic", "kind_of_order_is_decided_in_this_method": true, "net_moment_μB_per_formula_unit": 0.0, "site_moments_μB": {"Ce": [0.79, -0.79]}, "list_of_orders": [{"order": "the ground state's order (spins opposed in half of the Ce–Ce pairs at 3.62 Å, none at 3.67 Å, all at 4.74 Å, half at 6.17 Å, all at 6.20 Å and none at 6.35 Å)", "energy_meV_per_magnetic_atom": -6.2}, {"order": "spins opposed in all of the Ce–Ce pairs at 3.62 Å, none at 3.67 Å, none at 4.74 Å, all at 6.17 Å, none at 6.20 Å and none at 6.35 Å", "energy_meV_per_magnetic_atom": -5.0}, {"order": "spins opposed in all of the Ce–Ce pairs at 3.62 Å, none at 3.67 Å, all at 4.74 Å, all at 6.17 Å, all at 6.20 Å and all at 6.35 Å", "energy_meV_per_magnetic_atom": -4.0}, {"order": "parallel spins", "energy_meV_per_magnetic_atom": 0}]}, "structure": {"cell": {"a": 14.646, "b": 4.14, "c": 6.605, "beta": 100.94}, "sites": [["Ce", "8f", 0.1504, 0.1921, 0.1502], ["C", "8f", 0.2217, 0.3677, 0.5279], ["Cl", "4e", 0, 0.7063, 0.25]], "relaxed_in": "r²SCAN", "starting_structure": "a calculated one from the Materials Project"}, "ground_state": {"method": "r²SCAN", "program": "dft", "energy_above_hull_meV_per_atom": 0}, "notes_on_the_results": {"notes": ["By their coarse meshes of k-points, the list's energies can be several meV off.", "One compound that might be among its lowest competing phases, Ce₁₈C₁₈Cl₁₁ (from the Materials Project, space group P-1, with 47 atoms in its primitive cell), went uncalculated, so the energy above the hull may be too low.", "Spins are opposed in half of the Ce–Ce pairs at 3.62 Å and in none at 3.67 Å. The pairs that Cl bridges at over 140° are Ce–Cl–Ce at 6.21 Å (165°), all opposed; and Ce–Cl–Ce at 6.36 Å (178°), all parallel.", "This is the lowest state found from 13 collinear starts. The list's distances and energies, per Ce, are from rougher runs with fewer k-points, on the structure relaxed from parallel spins. With the two compared states relaxed and with the full k-points, this state lies 7.4 meV per Ce below parallel spins. The list leaves out further states, from +1.7 up."]}}